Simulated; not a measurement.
{"series": "Ni in place of Sc at the interfaces of Al3Sc (L12)", "what_changes": "the other material or the faces that meet", "about": "These values are gathered from the members' own records, and the series may have further members that aren't given here. A pair of members is compared in the methods that have both. The methods disagree on it if two put it in opposite orders, each by more than any stated margin, and it's otherwise too close to tell if one is within that margin. Signs are counted likewise. A percentage is null where the mean size is within the margin. Agreement between methods doesn't show that they're right.", "quantities": [{"quantity": "segregation energy, in eV: the guest's lowest form at the interface less its lowest in the bulk, so negative where it's bound", "methods_and_checks": ["r²SCAN relaxations, from a learned potential's search, with the other methods as single points on those structures, scaled to their own lattices. They're at 0 K, with one guest in a small periodic cell. A guest is kept to its named sort of site, in the bulk too, though it may prefer another. In our tests on 6 cases at interfaces, twice the area moved the lowest segregation energy by 0.04 eV on average (8% of the mean size, and at most 0.11 eV), and the change in the work of separation by 0.07 eV on average (8% of the mean size, and at most 0.18 eV). Harder searches on other potentials found a form over 0.05 eV lower, in the bulk or at the interface, in none of 20 random cases, and on the faces in 4 of 20. None of those tests had a compound wire or SiO2. Too few measurements could be compared to pass or fail our segregation energies at interfaces. Against the only one, a loosely measured enthalpy at Al's interface with Al₂O₃, r²SCAN bound the guest too weakly, by 57% of the measured size."], "members": [{"member": "coincidence interface of Al3Sc(111) with Ti(0001)", "r²SCAN": -1.07, "PBEsol": -1.0, "RPBE": -0.89}, {"member": "coincidence interface of Al3Sc(111) with O-terminated α-quartz SiO2(0001)", "r²SCAN": -1.27, "PBEsol": -1.14, "RPBE": -0.91}], "agreement": {"margin": 0.05, "all methods": {"on_each_member's_sign": {"agree": 2, "disagree": 0}, "on_each_pair's_order": {"agree": 0, "disagree": 0, "too_close_to_tell": 1}}, "PBEsol against r²SCAN": {"on_each_member's_sign": {"agree": 2, "disagree": 0}, "on_each_pair's_order": {"agree": 1, "disagree": 0}, "mean_difference": 0.1, "mean_absolute_difference_as_percent_of_the_mean_size": 8.5, "mean_absolute_difference_in_changes_between_members_as_percent_of_their_mean_size": 30.0}, "RPBE against r²SCAN": {"on_each_member's_sign": {"agree": 2, "disagree": 0}, "on_each_pair's_order": {"agree": 0, "disagree": 0, "too_close_to_tell": 1}, "mean_difference": 0.27, "mean_absolute_difference_as_percent_of_the_mean_size": 23.1, "mean_absolute_difference_in_changes_between_members_as_percent_of_their_mean_size": 90.0}}}, {"quantity": "change in the ideal work of separation, in eV for each guest, when the interface is parted into two free faces, with the guest on the face of the wire", "methods_and_checks": ["r²SCAN relaxations, from a learned potential's search, with the other methods as single points on those structures, scaled to their own lattices. They're at 0 K, with one guest in a small periodic cell. A guest is kept to its named sort of site, in the bulk too, though it may prefer another. In our tests on 6 cases at interfaces, twice the area moved the lowest segregation energy by 0.04 eV on average (8% of the mean size, and at most 0.11 eV), and the change in the work of separation by 0.07 eV on average (8% of the mean size, and at most 0.18 eV). Harder searches on other potentials found a form over 0.05 eV lower, in the bulk or at the interface, in none of 20 random cases, and on the faces in 4 of 20. None of those tests had a compound wire or SiO2. This sort missed its lab check, of the sign of a guest's effect on adhesion. With the guest in the lowest form that counted on either face, r²SCAN (in some cases r²SCAN+rVV10) had the right sign in 12 of 13 cases where it lowers a measured adhesion, and in 6 of 11 where it raises one (3 of 11 before we found values on oxides' faces unsound, and stopped counting them). With the guest kept on the wire's face those were 9 of 13 and 9 of 11. Most of the measurements are loose, and a bare face can be far more reactive than a real one."], "members": [{"member": "coincidence interface of Al3Sc(111) with Ti(0001)", "note": "In r²SCAN, PBEsol and RPBE, on the faces, the cell without the guest is magnetic, and the guest can change its moments. The clean Al3Sc parts more easily within itself, so this isn't where the joint would break, and its own atoms may also gain by staying on the other face.", "r²SCAN": 0.59, "PBEsol": 0.53, "RPBE": 0.62}, {"member": "coincidence interface of Al3Sc(111) with O-terminated α-quartz SiO2(0001)", "note": "In r²SCAN, PBEsol and RPBE, on the faces, the cell without the guest is magnetic, and the guest can change its moments. The clean Al3Sc parts more easily within itself, so this isn't where the joint would break, and its own atoms may also gain by staying on the other face. So its faces are metastable, and the value of a guest that disturbs them is unsure by up to about 3.8 eV. The bare oxygen-rich face is far more reactive than a real one, and the lowest way of pairing its oxygens wasn't searched for.", "r²SCAN": -0.41, "PBEsol": -0.5, "RPBE": -0.49}], "agreement": {"margin": 0.05, "all methods": {"on_each_member's_sign": {"agree": 2, "disagree": 0}, "on_each_pair's_order": {"agree": 1, "disagree": 0}}, "PBEsol against r²SCAN": {"on_each_member's_sign": {"agree": 2, "disagree": 0}, "on_each_pair's_order": {"agree": 1, "disagree": 0}, "mean_difference": -0.075, "mean_absolute_difference_as_percent_of_the_mean_size": 15.0, "mean_absolute_difference_in_changes_between_members_as_percent_of_their_mean_size": 3.0}, "RPBE against r²SCAN": {"on_each_member's_sign": {"agree": 2, "disagree": 0}, "on_each_pair's_order": {"agree": 1, "disagree": 0}, "mean_difference": -0.025, "mean_absolute_difference_as_percent_of_the_mean_size": 11.0, "mean_absolute_difference_in_changes_between_members_as_percent_of_their_mean_size": 11.0}}}]}